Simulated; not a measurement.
{"formula": "Na3NdHo2Se6", "space_group": "C2/m", "property": "effective masses", "method": {"name": "r²SCAN+rVV10 without spin–orbit coupling or phonons, as the bare bands' conductivity masses, averaged over each edge's carriers at 300 K", "program": "Our DFT code and BoltzTraP2 26.3.1", "known_error": "We have no test with 4f electrons in the core, and in our tests against HSE06 with spin–orbit coupling, r²SCAN's mean masses were 8% off for the electrons of 12 semiconductors and 13% off for the holes of nine, which were mostly too light."}, "notes": ["A carrier's mass is the harmonic mean over directions.", "The distance to the next band is the least at one k-point, among the states within 0.1 eV of the edge.", "Real 4f levels, which are left out, can lie within the gap, and then take the place of a band edge.", "Coordinates of k are in the reciprocal axes of the conventional cell.", "The remaining notes are on the crystal's structure and ground state.", "Nd and Ho are calculated as trivalent, with their 4f electrons held in the core, so those moments and levels are left out. Their PAW files are pslibrary's, regenerated with an added f projector that was set by agreement with VASP.", "The gap in r²SCAN+rVV10 is usually too narrow, but the 4f levels that are left out, above all Pr's and Tb's, can really lie inside a wide gap, and make the real one narrower still."], "values": {"electron_mass_mₑ": 0.5, "electron_masses_by_direction_mₑ": {"along a": 0.44, "along b": 0.45, "normal to the ab plane": 0.65}, "electron_density_of_states_mass_mₑ": 1.3, "effective_density_of_conduction_states_at_300_K_per_cm3": 3.7e+19, "conduction_bottom_at": "zone-boundary point k = (0.5, 0.5, −0.5)", "distance_to_the_next_conduction_band_eV": 0.41, "hole_mass_mₑ": 0.84, "hole_masses_by_direction_mₑ": {"along b": 0.64, "along a": 0.65, "normal to the ab plane": 2.1}, "hole_density_of_states_mass_mₑ": 1.5, "effective_density_of_valence_states_at_300_K_per_cm3": 4.7e+19, "valence_top_at": "Γ", "distance_to_the_next_valence_band_eV": 0.0}, "structure": {"cell": {"a": 7.167, "b": 12.416, "c": 7.275, "beta": 109.2}, "sites": [["Na", "2a", 0, 0, 0], ["Na", "4g", 0, 0.3351, 0], ["Nd", "2d", 0, 0.5, 0.5], ["Ho", "4h", 0, 0.1669, 0.5], ["Se", "4i", 0.2354, 0, 0.7348], ["Se", "8j", 0.2497, 0.3286, 0.7343]], "relaxed_in": "r²SCAN+rVV10", "starting_structure": "a calculated one from the Alexandria database"}, "ground_state": {"method": "r²SCAN+rVV10", "program": "our DFT code", "energy_above_hull_meV_per_atom": 4, "magnetic_order_without_4f_moments": "none"}, "notes_on_the_results": {"notes": ["Two bands meet at the valence top, to within 5 meV."]}, "run_times": {"this_property": ["Our DFT code, r²SCAN+rVV10 single point with band energies, 6 runs (12 atoms, 36 k-points): from 10 s (bands at 63 k-points) to 35 s (bands at 320 k-points) on 16 vCPUs (Intel Xeon), summing to 1.9 min.", "BoltzTraP2, band interpolation and Boltzmann transport (12 atoms, 6 bands, 704 irreducible k-points): 30 s on 4 vCPUs (AMD EPYC).", "Together these used 32 vCPU-minutes."]}}